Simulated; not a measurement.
{"formula": "SnBiSb2", "space_group": "P4/mmm", "property": "Bader charges", "method": {"name": "r²SCAN+rVV10, with Bader's analysis of the density", "program": "our DFT code", "known_error": "In our tests on over 100 crystals, our DFT code's and VASP's mean charges of an element differed by 0.01 e in the median, and by about 0.3 e at most, in perchlorates, where our DFT code's match a calculation with all the electrons."}, "notes": ["Sites are numbered by element in the order of the structure's list, and are given only where an element's atoms differ by 0.05 e or more.", "A Bader charge is not an oxidation state: in a salt it's usually smaller, and in an alloy it also counts how the atoms share the space.", "Our own script averages the atoms' charges, and gives any maximum of the density on a bond between two like atoms of a non-metal or metalloid to those atoms.", "Electrons between the atoms, as in an electride, count as an atom's unless the density has a maximum there.", "The values leave out spin–orbit coupling."], "values": {"mean_charges_e": {"Sn": 0.36, "Bi": 0.26, "Sb": -0.31}, "charges_of_unlike_sites_e": {"Sb1": -0.28, "Sb2": -0.34}, "mean_basin_volumes_Å3": {"Sn": 26.8, "Bi": 29.2, "Sb": 32.2}}, "structure": {"cell": {"a": 4.396, "c": 6.226}, "sites": [["Sn", "1a", 0, 0, 0], ["Bi", "1d", 0.5, 0.5, 0.5], ["Sb", "1b", 0, 0, 0.5], ["Sb", "1c", 0.5, 0.5, 0]], "relaxed_in": "r²SCAN+rVV10", "starting_structure": "a calculated one from the Alexandria database"}, "ground_state": {"method": "r²SCAN+rVV10", "program": "our DFT code", "energy_above_hull_meV_per_atom": 42, "magnetic_order": "none"}, "run_times": {"this_property": ["Our DFT code, r²SCAN+rVV10 single point with Bader charges (4 atoms, 1,694 k-points): 29 s on 4 vCPUs (Intel Xeon)."]}}